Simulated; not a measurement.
{"formula": "BeSnAsP", "space_group": "I2_12_12_1", "property": "point defect", "of": {"defect": "Li on Be's site"}, "method": {"name": "DD-RSH-CAM supercell at one k-point, with the atoms held where r²SCAN left them after a search in PBEsol, and corrected for its size", "program": "VASP 6.6.1, with our DFT code for the band gap and the permittivities, and pydefect 0.10.1 for the correction", "known_error": "Four deep acceptors' levels were 0.4 to 1.2 eV deeper than measured."}, "notes": ["Charges from +1 to −1 were calculated, in a supercell of 48 atoms whose images lie 10.3 Å apart. There, at one mean-value k-point, away from Γ, VASP relaxed eight defect structures with PBEsol, and then, with r²SCAN, the best at each charge that the defect held. A relaxation stops, often at its first step in the second functional, once it is predicted to gain under 4 meV more in the first or 8 meV in the second, and that gain is counted. One that runs out of steps may have up to 50 meV left. The size correction (after Kumagai and Oba) uses a static permittivity of 12.4 to 12.6 by axis.", "Only the nearest neighbours are listed, so longer bonds may be left out.", "A shallow level's depth isn't the hybrid's own, since the model takes its mass and permittivity from the study in r²SCAN."], "caution": "Some of these results are doubtful; see the notes after them.", "structure": {"cell": {"a": 5.509, "b": 5.508, "c": 11.087}, "sites": [["Be", "4c", 0, 0.25, 0.1321], ["Sn", "4c", 0, 0.25, 0.6268], ["As", "4b", 0.25, 0.443, 0], ["P", "4a", 0.2026, 0, 0.25]], "relaxed_in": "r²SCAN", "starting_structure": "a calculated one from the Open Quantum Materials Database"}, "values": {"host_band_gap_eV": 1.4, "stable_charges": [0, -1], "transition_levels": [{"charges": "0/-1", "above_valence_band_eV": 0.03, "below_conduction_band_eV": 1.38, "kind": "shallow acceptor"}]}, "ground_state": {"method": "r²SCAN", "program": "our DFT code", "energy_above_hull_meV_per_atom": 8, "magnetic_order": "none"}, "notes_on_the_results": {"notes": ["VASP then ran DD-RSH-CAM on two of the defect's structures and on the perfect cell, with the atoms held. Those are the states that were stable in r²SCAN or might become so, and the hybrid hasn't tested any other charge. The valence-band top is the perfect cell's highest level, moved by r²SCAN's step from its k-point to the true top, and the gap of 1.4 eV is DD-RSH-CAM's by our DFT code. These values leave out spin–orbit coupling, which narrows the ground state's gap by 0.04 eV. DD-RSH-CAM's share of exact exchange falls from 100% at short range to 9% at long range, which is the inverse of the crystal's electronic permittivity, and is half way between at 0.4 Å.", "As the Fermi level rises through the gap, the defect's charge goes from 0 to −1. (0/−1) is shallow: no deeper state of its hole was found, and a hydrogen-like model with a calculated band mass of 0.3 free-electron masses binds it by roughly 0.026 eV. No positive state was found to be stable in the gap.", "Counting from the valence-band top, the study from r²SCAN's energies, in HSE06's gap of 1.4 eV, has (0/−1) shallow, about 0.026 eV from the valence-band top by a hydrogen-like model.", "At a charge of −1, it has 2 P at 2.36 Å and 2 As at 2.42 Å, where Be had 2 P at 2.20 Å and 2 As at 2.27 Å.", "In DD-RSH-CAM some of the charge is in a band at a charge of 0, so that state is left out.", "These further numbers aren't settled. A state at a charge of 0 isn't counted, since some of the charge is in a band. If it is counted, then by DD-RSH-CAM's own states, at 0 and −1, (0/−1) lies 0.13 eV above the valence-band top. The energy of so spread a hole depends on the cell. At its one k-point, the perfect crystal's highest filled level lies 0.30 eV below the valence-band top, and the hole gains up to 0.18 eV by exchange with itself.", "The remaining notes are on the crystal's structure and ground state.", "At its size, the gap in r²SCAN is typically 20 to 40% too narrow, by our tests, and can be under half the real one."]}, "run_times": {"this_property": ["Our DFT code, r²SCAN DFPT permittivity and Born charges with their ground state (8 atoms, 128 k-points, 432-point k-mesh for the density and further k-points of its own for the field's response): 2.7 min on 16 vCPUs (AMD EPYC).", "Our DFT code, RPA@r²SCAN dielectric matrix at one q-point with its ground state (8 atoms, 4 k-points, 702 empty bands, 150 eV screening cutoff): 13 s on 16 vCPUs (AMD EPYC).", "Our DFT code, DD-RSH-CAM single point (8 atoms, 5×5×5 k-mesh): 58 s on 16 vCPUs (AMD EPYC).", "Our DFT code, DD-RSH-CAM's screened stand-in single point with band energies (8 atoms, 5×5×5 k-mesh, bands at 4 k-points): 1.8 min on 16 vCPUs (AMD EPYC).", "Our DFT code, r²SCAN single point (8 atoms, 48 k-points): 8 s on 4 vCPUs (AMD EPYC).", "Our DFT code, HSE06 single point with band energies (8 atoms, 5×5×5 k-mesh, bands at 4 k-points): 99 s on 16 vCPUs (AMD EPYC).", "Our DFT code, r²SCAN single point with band energies (8 atoms, 128 k-points, bands at 4 k-points): 10 s on 4 vCPUs (AMD EPYC).", "Our DFT code, r²SCAN DFPT Γ-point phonons, permittivity and Born charges with their ground state (8 atoms, 128 k-points, 432-point k-mesh for the density and further k-points of its own for the field's response): 3.2 min on 16 vCPUs (AMD EPYC).", "pydefect, finite-size charge corrections, 8 runs: 2 to 3 s each on 4 vCPUs, summing to 17 s.", "Its runs, timed or not, include those on the perfect crystal, and the semilocal search for the defect's structures."]}}